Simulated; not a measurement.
{"formula": "VFe14Co", "space_group": "Cmmm", "property": "electric field gradients and quadrupole couplings", "method": {"name": "r²SCAN", "program": "dft", "known_error": "In our tests on 74 crystals, none a known magnet or with a U, 83 quadrupole couplings lay typically 10% from the measured ones, but small ones can be far off, and in four salts with nearly degenerate d orbitals Fe's Mössbauer splittings were mostly 1.6 to 3 times too large."}, "notes": ["The gradients are for atoms at rest. Vzz is the tensor's principal value of largest size. A coupling is the size of eQVzz/h, for the isotope's tabulated quadrupole moment Q (Stone, IAEA, INDC(NDS)-0833, 2021). A site's number counts its element's sites in the structure's order.", "The gradients are those of the magnetic state, whose order, uneven filling of the orbitals or slight distortion can give a site a gradient or an asymmetry that the structure's symmetry forbids. Where it makes a site's atoms differ, the largest is given. An NQR line leaves out the hyperfine field of that order, which would split it.", "The remaining notes are on the crystal's structure and ground state.", "r²SCAN puts the magnetic metals Cr, Fe and Co too low in energy beside many of their compounds, so one that has been made can seem unstable, most of all where that element is among its competing phases.", "r²SCAN can give a metal moments that are too large, or that the real one lacks, and can choose the wrong order."], "caution": "Some of these results are doubtful; see the notes after them.", "structure": {"cell": {"a": 5.719, "b": 8.1, "c": 8.073}, "sites": [["V", "2a", 0, 0, 0], ["Fe", "2c", 0.5, 0, 0.5], ["Fe", "2d", 0, 0, 0.5], ["Fe", "4e", 0.25, 0.25, 0], ["Fe", "4f", 0.25, 0.25, 0.5], ["Fe", "8n", 0, 0.2497, 0.2515], ["Fe", "8o", 0.2534, 0, 0.2498], ["Co", "2b", 0.5, 0, 0]], "relaxed_in": "r²SCAN", "starting_structure": "a calculated one from the Alexandria database"}, "values": {"sites": {"V": {"Vzz_1e21_V_per_m2": 1.09, "asymmetry": 0.71, "Vzz_axis": "along a", "isotope": "51V", "quadrupole_coupling_size_MHz": 1.36, "highest_NQR_line_MHz": 0.277}, "Fe1": {"Vzz_1e21_V_per_m2": 0.06, "asymmetry": 0.6}, "Fe2": {"Vzz_1e21_V_per_m2": 0.12, "asymmetry": 0.26}, "Fe3": {"Vzz_1e21_V_per_m2": 4.12, "asymmetry": 0.74}, "Fe4": {"Vzz_1e21_V_per_m2": 0.54, "asymmetry": 0.77}, "Fe5": {"Vzz_1e21_V_per_m2": -0.83, "asymmetry": 0.88}, "Fe6": {"Vzz_1e21_V_per_m2": 1.65, "asymmetry": 0.67}, "Co": {"Vzz_1e21_V_per_m2": 1.64, "asymmetry": 0.31, "isotope": "59Co", "quadrupole_coupling_size_MHz": 16.7, "highest_NQR_line_MHz": 3.54}}}, "ground_state": {"method": "r²SCAN", "program": "dft", "energy_above_hull_meV_per_atom": 10, "magnetic_order": "ferrimagnetic"}, "notes_on_the_results": {"notes": ["By Löwdin's projections, V's d orbitals hold 3.93 electrons, and dxy + dx²−y² − (dxz + dyz)/2 − dz² is +0.02, with z along the axis of Vzz. These counts move charge from anions to cations, so they compare only between sites with like neighbours, and to about 0.03 electron. A positive imbalance makes Vzz more positive, but uneven p orbitals, which aren't counted, often outweigh it.", "At Fe1, Fe2, Fe3, Fe4, Fe5, Fe6 and Co, a coarser mesh of k-points may change the gradient by up to a quarter, or by 0.04 × 10²¹ V/m² where it is small.", "Where the asymmetry is near 1, Vzz's sign and axis say little."]}, "run_times": {"this_property": ["r²SCAN single point with electric field gradients, 2 runs (16 atoms, spin-polarised): 49 s (500 k-points) and 79 s (968 k-points) on 16 vCPUs (AMD EPYC).", "r²SCAN single point (16 atoms, 1,152 k-points, spin-polarised): 2.9 min on 16 vCPUs (AMD EPYC).", "Together these used 81 vCPU-minutes."]}}